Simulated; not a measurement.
{"formula": "Cu3RuF8", "space_group": "P2_1", "property": "orbital make-up of the electronic states", "method": {"name": "r²SCAN+U (U = 3 eV on Cu), with Löwdin's projections of the states", "program": "our DFT code", "known_error": "In our tests on eleven compounds of Cr to Ni, VASP's U, which acts on other orbitals than our DFT code's, gave the d states 1 to 9 points more of the valence edge, in one made the lowest empty state another band's, and moved the d states' centre up by up to 0.4 eV and the anion's p down by up to 0.6 in the five where those were compared, while another choice of orbitals often changes a share by 10 to 60% of itself."}, "notes": ["Our DFT code projects the states on free atoms' orbitals, made orthogonal by Löwdin's method, and our own script averages over energy, so counts and shares are approximate.", "A shell's centre is the mean energy of the middle 80% of its filled states, over all its element's atoms, and its marks are the means around their 10% and 90% points. Its count includes its share of the bonds, so a formally empty shell has one too.", "What a shell has below the lowest energy that is counted, as in the 2s bands of N, O and F, is left out, so its count can be short.", "Energies are from the Fermi level, and states are counted down to −12 eV. A shell may have gaps between its marks, so its centre is a mean and needn't be a level. Weight in a distant band can pull a mark far out, and the centre too.", "The U lowers the filled states of the shell that it acts on and raises the empty ones, so these figures depend on its size.", "Densities of states are of both spins, and are converged to about 5%, except beside narrow peaks and in dips. Those at the Fermi level are averaged over about 0.1 eV, so beside a steep edge they take in its tail.", "The rest of the states lies in shells that aren't named, such as most elements' outer s, or in no orbital, as between the atoms. Most metals' empty p shells aren't projected on, so their neighbours' counts and shares take in part of that weight.", "The remaining notes are on the crystal's structure and ground state.", "r²SCAN+U can choose the wrong magnetic order, or give one to a crystal that really has none.", "With a U, an order of the d orbitals can distort a crystal far more than it really does."], "caution": "The crystal's structure or ground state is in some doubt; see the notes after the results.", "structure": {"cell": {"a": 4.524, "b": 10.306, "c": 6.386, "beta": 90.75}, "sites": [["Cu", "2a", 0.2173, 0, 0.2538], ["Cu", "2a", 0.2517, 0.7344, 0.0299], ["Cu", "2a", 0.2774, 0.4617, 0.2157], ["Ru", "2a", 0.2544, 0.7351, 0.532], ["F", "2a", 0.0043, 0.5786, 0.5174], ["F", "2a", 0.0186, 0.8283, 0.3117], ["F", "2a", 0.0358, 0.8039, 0.7804], ["F", "2a", 0.0504, 0.5726, 0.014], ["F", "2a", 0.4447, 0.8998, 0.048], ["F", "2a", 0.461, 0.664, 0.2835], ["F", "2a", 0.4916, 0.1515, 0.245], ["F", "2a", 0.4926, 0.8944, 0.5427]], "relaxed_in": "r²SCAN+U (U = 3 eV on Cu)", "starting_structure": "a calculated one from the Alexandria database"}, "values": {"filled_shells": {"Cu 3d": {"electrons_per_atom": 9.4, "centre_eV": -3.55, "lower_mark_eV": -6.7, "upper_mark_eV": -1.6}, "Ru 4d": {"electrons_per_atom": 6.0, "centre_eV": -2.99, "lower_mark_eV": -7.9, "upper_mark_eV": -0.7}, "F 2p": {"electrons_per_atom": 5.6, "centre_eV": -6.08, "lower_mark_eV": -7.8, "upper_mark_eV": -3.7}}, "states_at_the_fermi_level_per_eV_per_atom": 0.31, "mean_states_per_eV_per_atom_in_ranges_from_the_fermi_level": {"−1.5 to 0 eV": 0.32, "−0.3 to 0 eV": 0.28, "0 to 0.3 eV": 0.31, "0 to 1.5 eV": 0.17}, "shares_at_the_fermi_level_percent": {"Cu 3d": 67, "Ru 4d": 16, "F 2p": 13, "the rest": 4}, "states_at_the_fermi_level_per_eV_per_atom_of_its_element": {"Cu 3d": 0.85, "Ru 4d": 0.62, "F 2p": 0.059}}, "ground_state": {"method": "r²SCAN+U", "program": "our DFT code", "energy_above_hull_meV_per_atom": 92, "magnetic_order": "ferromagnetic", "kind_of_order_is_decided_in_this_method": false}, "notes_on_the_results": {"notes": ["Within 1.5 eV of the Fermi level the density of states, per eV and atom and averaged over about 0.1 eV, is highest (0.62) at +0.40 eV. It stays above half of that from +0.12 to +0.53 eV. Within 1.5 eV of the Fermi level it is lowest (0.000) at +1.15 eV.", "The remaining notes are on the crystal's structure and ground state.", "The crystal's relaxation began in space group C222 with 12 atoms in the primitive cell, and didn't keep that symmetry.", "The magnetic order is undecided, since an order that lay near or below parallel spins in rougher runs has no final run on this structure.", "The electrons with a U may settle in several states, and this is the lowest that a search found in this cell.", "The ground state's Fermi level lies about 0.2 eV above a gap of about 0.3 eV, with 2 electrons between them for every 24 atoms.", "The crystal comes out as a metal with its U, which suits insulators: a U favours moments, and an order of charges or orbitals that would open a gap can be missed.", "The ground state leaves out spin–orbit coupling, which is strong on Ru, and can change or remove the moments, and with them the order and any gap."]}, "run_times": {"this_property": ["Our DFT code, r²SCAN+U single point with density of states (48 atoms, 100 k-points, 567-point k-mesh for the density of states, spin-polarised): 30 min on 16 vCPUs (AMD EPYC)."]}}